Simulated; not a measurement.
{"formula": "Y3Co4Ge4", "space_group": "I-43m", "property": "electric field gradients and quadrupole couplings", "method": {"name": "r²SCAN", "program": "dft", "known_error": "In our tests on 74 crystals, none a known magnet or with a U, 83 quadrupole couplings lay typically 10% from the measured ones, but small ones can be far off, and in four salts with nearly degenerate d orbitals Fe's Mössbauer splittings were mostly 1.6 to 3 times too large."}, "notes": ["The gradients are for atoms at rest. Vzz is the tensor's principal value of largest size. A coupling is the size of eQVzz/h, for the isotope's tabulated quadrupole moment Q (Stone, IAEA, INDC(NDS)-0833, 2021).", "The gradients are those of the magnetic state, whose order, uneven filling of the orbitals or slight distortion can give a site a gradient or an asymmetry that the structure's symmetry forbids. Where it makes a site's atoms differ, the largest is given. An NQR line leaves out the hyperfine field of that order, which would split it.", "The remaining notes are on the crystal's structure and ground state.", "r²SCAN puts the magnetic metals Cr, Fe and Co too low in energy beside many of their compounds, so one that has been made can seem unstable, most of all where that element is among its competing phases.", "r²SCAN can give a metal moments that are too large, or that the real one lacks, and can choose the wrong order."], "caution": "Some of these results are doubtful; see the notes after them.", "structure": {"cell": {"a": 7.231}, "sites": [["Y", "6b", 0, 0.5, 0.5], ["Co", "8c", 0.1292, 0.1292, 0.1292], ["Ge", "8c", 0.3098, 0.3098, 0.3098]], "relaxed_in": "r²SCAN", "starting_structure": "a calculated one from the Alexandria database"}, "values": {"sites": {"Y": {"Vzz_1e21_V_per_m2": -16.2, "asymmetry": 0.0}, "Co": {"Vzz_1e21_V_per_m2": 0.03}, "Ge": {"Vzz_1e21_V_per_m2": -10.8, "asymmetry": 0.0, "isotope": "73Ge", "quadrupole_coupling_size_MHz": 51.0, "highest_NQR_line_MHz": 8.49}}}, "ground_state": {"method": "r²SCAN", "program": "dft", "energy_above_hull_meV_per_atom": 52, "magnetic_order": "antiferromagnetic"}, "notes_on_the_results": {"notes": ["At Co, a coarser mesh of k-points changes the gradient by 80%.", "Among the atoms of Co, Vzz lies along 4 different directions.", "By Löwdin's projections, Co's d orbitals hold 7.93 electrons, and dxy + dx²−y² − (dxz + dyz)/2 − dz² is +0.06, with z along the axis of Vzz. These counts move charge from anions to cations, so they compare only between sites with like neighbours, and to about 0.03 electron. A positive imbalance makes Vzz more positive, but uneven p orbitals, which aren't counted, often outweigh it.", "At Y and Ge, a coarser mesh of k-points may change the gradient by up to a quarter, or by 0.04 × 10²¹ V/m² where it is small.", "At Co the asymmetry comes out as 0.00, with Vzz along ⟨111⟩ (towards a neighbouring Ge), and 59Co's coupling and highest NQR line as 0.266 and 0.057 MHz. Only Vzz is given as a value, and it shows only that the gradient is near zero, since in a metal so small a one may be mostly the k-mesh's noise."]}, "run_times": {"this_property": ["r²SCAN single point with electric field gradients, 2 runs (22 atoms, spin-polarised): 21 s (256 k-points) and 81 s (500 k-points) on 16 vCPUs.", "r²SCAN single point (22 atoms, 256 k-points, spin-polarised): 73 s on 16 vCPUs (Intel Xeon).", "Together these used 47 vCPU-minutes."]}}